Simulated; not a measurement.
{"formula": "ZnIn2Te4", "space_group": "I-4", "property": "relaxed structure and ground state", "method": {"name": "revPBE", "program": "dft", "in_general": "The crystal is relaxed with density functional theory in a plane-wave PAW code, using revPBE, a GGA functional, with spin. DFT starts from a learned potential's guess (PET-MAD or PET-OMat) where that lies near the starting structure, and from the starting structure too where the guess goes far. A few collinear magnetic orders are tried wherever a moment survives, and the relaxation keeps the starting symmetry unless such an order lowers it. All this is at 0 K, for perfectly ordered crystals, without zero-point energy, spin–orbit coupling, a Hubbard U or long-range dispersion forces.", "caveats": ["Spin–orbit coupling, which is left out, may narrow this gap. In our tests on 257 tellurides, pooled over methods from PBE and r²SCAN to hybrids and G₀W₀, it took 0.2 eV off the gap in the median, and up to 0.6."]}, "structure": {"cell": {"a": 6.341, "c": 12.8}, "sites": [["Zn", "2a", 0, 0, 0], ["In", "2b", 0, 0, 0.5], ["In", "2c", 0, 0.5, 0.25], ["Te", "8g", 0.2197, 0.26, 0.8701]], "relaxed_in": "revPBE", "starting_structure": "a calculated one from the Materials Project", "before_relaxation": {"space_group": "I-4", "cell": {"a": 6.209, "c": 12.495}, "sites": [["Zn", "2a", 0, 0, 0], ["In", "2b", 0, 0, 0.5], ["In", "2c", 0, 0.5, 0.25], ["Te", "8g", 0.2169, 0.2617, 0.8691]]}}, "values": {"volume_Å3_per_atom": 36.76, "density_g_per_cm3": 5.2, "formation_energy_eV_per_atom": -0.41, "band_gap_eV": 0.88, "least_direct_gap_eV": 0.88, "magnetic_order": "none"}, "notes_on_the_results": {"notes": ["Relaxed ZnIn₂Te₄: space group I-4, 7 atoms in the primitive cell, 36.76 Å³ per atom, 5.20 g/cm³", "Neighbours: Zn has 4 Te at 2.73 Å [ZnTe₄ tetrahedron, angles 105 to 112°]. In1 has 4 Te at 2.87 Å [InTe₄ tetrahedron]. In2 has 4 Te at 2.87 Å [InTe₄ tetrahedron, angles 107 to 115°]. Te has 1 Zn at 2.73 Å and 2 In at 2.87 Å.", "Formation energy: −0.410 eV per atom, from hcp Zn (space group P6_3/mmc), tetragonal In (space group I4/mmm) and trigonal Te (space group P3_121).", "Magnetism: no moments survive from a start with parallel spins.", "Band gap (revPBE): 0.88 eV, direct, at Γ. Spin–orbit coupling, which is left out, may narrow this gap. In our tests on 257 tellurides, pooled over methods from PBE and r²SCAN to hybrids and G₀W₀, it took 0.2 eV off the gap in the median, and up to 0.6."]}, "run_times": {"this_calculation": ["revPBE single point, 2 runs (7 atoms): 5 s (36 k-points, spin-polarised) and 8 s (6×6×6 k-mesh) on 4 vCPUs (AMD EPYC).", "revPBE relaxation, 3 runs (7 atoms): from 8 s (36 k-points, 6 steps) to 10 s (75 k-points, 5 steps) on 4 vCPUs (AMD EPYC), summing to 27 s.", "revPBE single point with band energies, 4 runs (7 atoms, 5×5×5 k-mesh): from 7 s (bands at 13 k-points) to 14 s (bands at 80 k-points) on 4 vCPUs (AMD EPYC), summing to 35 s.", "Together these used 5.0 vCPU-minutes."]}}